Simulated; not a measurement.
{"material": "amorphous SiO₂/largely crystalline HfO₂ with an oxide layer of 50% In and 50% Sc", "family": "dipole layers between amorphous silica and largely crystalline hafnia", "design": {"dopant": "In", "codopant": "Sc", "share": 50}, "added_cations_1e14_per_cm2": {"In": 3.63, "Sc": 3.63}, "method": "Learned potentials made this structure. NEP89 quenched the two films, and PET-MAD relaxed them, and then, with every mass set to 25 u, melted the middle of the stack at 5000 K, held it at 3200 K for 4.5 ps, cooled it to 1400 K in 9 ps and then to 100 K, and relaxed it. r²SCAN at 500 eV (PAW, Γ point, dipole correction) then relaxed it for up to 12 steps, towards 0.12 eV/Å. Atoms tagged 0 stayed where the potentials put them, and those tagged 2 moved as one body. The undoped stacks' and crystalline oxides' values were calculated beforehand in the DFT code, with the same PAW files. A threshold shift is the vacuum step of a blank, which is the same stack with a layer of HfO₂, less this stack's.", "check_against_measurements": "This method missed its check: for six elements, differences between mean shifts were 0.32 V off, where 0.25 was allowed and predicting no change gives 0.44. That supports a large change's direction, and not its size. The other quantities are unchecked. No measured shift was compared for In. Measured with Sc alone, in other stacks: −0.05 V for a whole film of its oxide, with fixed charge taken out (Adachi et al., ECS Transactions 11(4), 157, 2007).", "limits": "There is no silicon channel, gate metal or fixed charge, and the layer was put at the interface by hand. The potentials have no explicit long-range electrostatics. PET-MAD's energies favour large dipoles more than r²SCAN's do, so it probably exaggerates differences between layers. The slab's free faces can set its gap. The melt's height is fixed by an assumed volume for each oxide, which the added thickness mostly repeats.", "note": "This is one small glass. Its step scatters from glass to glass by 0.6 to 1.2 V, depending on the layer, so only the mean of many is a prediction. A state's shares are as the DFT code divides it among the atoms, and another division would give other shares.", "zero_of_the_shifts": "The blank only adds HfO₂ to HfO₂, which should shift nothing, yet its vacuum step lies 0.26 ± 0.05 V from that of the stack with no layer, for an unknown cause. So the zero of these shifts is unsure by about that much, and those from the blank were mostly more negative than the measured ones. This layer's mean shift is negative from the blank and positive from the stack with no layer, so the calculation doesn't show which way it moves a threshold.", "threshold_shift_of_all_cells_V": {"mean": -0.08, "standard_error": 0.066, "cells": 127, "mean_from_the_stack_with_no_layer": 0.192}, "r2SCAN": {"vacuum_step_hafnia_less_silica_eV": -0.522, "slab_gap_eV": 3.262, "highest_filled_state_shares": {"Si": 0.0, "O": 0.95, "Hf": 0.05, "Sc": 0.0, "In": 0.0}, "lowest_empty_state_shares": {"Si": 0.04, "O": 0.48, "Hf": 0.02, "Sc": 0.24, "In": 0.22}, "threshold_shift_V": -0.874, "largest_force_left_eV_per_angstrom": 0.113, "dopants": {"In": {"effective_coordination_number": 4.77, "oxygen_bond_angstrom": 2.113, "share_of_its_oxygens_on_Si": 0.5, "share_of_its_oxygens_on_Hf": 0.5}, "Sc": {"effective_coordination_number": 3.91, "oxygen_bond_angstrom": 2.052, "share_of_its_oxygens_on_Si": 0.53, "share_of_its_oxygens_on_Hf": 0.4}}, "Si_O_Si_bridges": 40, "oxygens_on_one_Si": 17, "O_O_bonds": 0}, "structure_from_the_learned_potentials": {"cell_angstrom": [10.5, 10.5, 29.0], "elements": "Si O O Si O O O O O O O O O O Si O O O O Si O Si O Si O O O Si O O Si O Si Si O O O O O Si O O Si Si Si Si Si O O O O O O Si Si O O O Si Si Si Si O O O O O O Si Si O O O O Hf O O Hf Hf O O Hf O O O O O Hf Hf O O Hf Hf O O Hf O O O O O Hf O O O Hf Hf Hf O O Hf O O O Hf O O O O O O O O Hf O Hf Hf Hf Hf O O O O O O O O Hf Hf Hf Hf O O O O Sc Sc O O O O In In O O O O In O In O Sc O Sc", "tags": "10011111001101001000000010101101100110010001010000011001001111001111100122122122222111111222112121112121222112121222112211221121211122121222111111111111111111111111", "positions_angstrom": [[5.759, 5.176, 10.065], [6.033, 1.217, 6.52], [3.886, 8.082, 8.836], [5.378, 2.87, 11.687], [1.529, 1.982, 12.693], [4.307, 2.583, 12.941], [7.906, 10.017, 10.563], [7.207, 4.474, 10.049], [4.447, 2.524, 8.246], [1.002, 2.716, 5.483], [6.887, 3.385, 12.236], [8.716, 3.068, 19.268], [8.086, 0.843, 8.206], [1.494, 8.054, 9.954], [3.244, 1.565, 8.776], [6.092, 9.52, 8.052], [0.656, 5.799, 12.562], [9.304, 9.105, 8.255], [6.905, 5.936, 6.248], [1.547, 9.244, 6.087], [5.449, 5.414, 8.499], [9.769, 4.477, 8.716], [0.288, 3.91, 7.616], [2.596, 6.413, 6.21], [9.716, 1.387, 14.862], [10.462, 9.365, 5.808], [10.36, 6.752, 15.366], [6.982, 0.121, 7.222], [6.062, 8.548, 12.901], [4.773, 4.107, 10.814], [2.14, 1.703, 6.098], [8.861, 5.18, 11.795], [5.149, 7.934, 11.678], [4.805, 9.402, 9.023], [7.857, 9.764, 6.154], [9.304, 3.273, 9.725], [2.495, 6.254, 15.88], [8.753, 5.523, 8.025], [1.642, 5.239, 5.612], [2.698, 9.145, 12.837], [5.622, 3.816, 6.347], [9.032, 7.354, 6.191], [8.516, 5.862, 6.462], [9.24, 0.007, 15.662], [4.952, 2.414, 6.696], [2.082, 4.823, 16.488], [9.152, 8.893, 6.619], [4.192, 6.049, 6.19], [2.104, 0.169, 5.546], [2.278, 7.878, 5.505], [9.487, 4.816, 5.6], [2.435, 1.857, 10.157], [9.849, 7.69, 11.183], [5.515, 5.344, 6.863], [2.284, 7.912, 8.587], [5.284, 9.196, 10.579], [2.138, 6.531, 7.765], [2.01, 1.713, 7.734], [8.809, 10.264, 9.301], [0.418, 8.862, 10.836], [10.168, 6.051, 11.305], [8.276, 3.77, 11.124], [3.814, 0.082, 8.614], [1.738, 9.137, 7.69], [0.074, 5.447, 9.835], [8.503, 4.293, 14.679], [5.614, 6.569, 10.949], [1.246, 9.393, 12.119], [3.007, 1.59, 13.18], [0.465, 4.179, 6.025], [3.65, 2.209, 5.748], [10.349, 10.348, 10.172], [7.384, 10.09, 23.45], [2.136, 3.079, 23.468], [7.749, 8.365, 19.414], [2.136, 10.083, 23.456], [4.579, 6.576, 23.517], [7.646, 4.732, 19.381], [6.008, 3.079, 21.976], [9.823, 3.083, 23.514], [7.383, 3.086, 23.444], [0.763, 10.084, 21.984], [9.825, 6.586, 23.508], [5.915, 3.158, 15.96], [5.298, 10.146, 15.967], [8.271, 9.51, 14.889], [8.87, 10.18, 19.613], [7.104, 4.836, 16.074], [2.282, 4.681, 19.438], [2.136, 6.586, 23.466], [4.579, 3.074, 23.512], [0.765, 3.085, 21.993], [2.542, 8.232, 19.377], [2.99, 1.525, 14.83], [10.148, 4.834, 21.698], [1.356, 7.941, 15.761], [2.172, 8.331, 21.504], [6.132, 6.6, 15.887], [6.488, 8.465, 17.764], [1.111, 1.208, 17.669], [7.42, 8.333, 21.499], [10.356, 9.959, 18.176], [10.147, 8.335, 21.692], [5.998, 4.843, 17.949], [2.175, 4.836, 21.511], [8.678, 8.334, 23.081], [3.428, 1.326, 23.089], [7.731, 1.374, 19.39], [1.104, 6.584, 19.876], [7.422, 4.841, 21.495], [4.996, 2.981, 18.134], [4.579, 10.076, 23.514], [1.059, 10.071, 19.82], [9.825, 10.084, 23.507], [8.675, 1.334, 23.078], [7.419, 1.334, 21.492], [3.942, 8.384, 17.784], [3.534, 10.102, 19.558], [10.147, 1.337, 21.694], [4.892, 1.327, 21.693], [6.205, 6.771, 19.76], [1.055, 5.04, 17.764], [4.897, 4.83, 21.702], [3.428, 8.326, 23.09], [1.114, 3.052, 19.883], [5.205, 6.813, 18.027], [8.675, 4.834, 23.081], [5.043, 10.144, 18.136], [6.01, 10.08, 21.982], [5.609, 1.498, 10.91], [1.226, 3.868, 15.436], [0.24, 9.834, 15.925], [2.172, 1.338, 21.504], [4.896, 8.328, 21.699], [9.219, 8.271, 17.955], [7.385, 6.585, 23.46], [1.289, 8.324, 17.772], [0.766, 6.584, 21.99], [6.014, 6.58, 21.987], [3.431, 4.827, 23.094], [2.361, 1.367, 19.337], [3.572, 6.36, 19.21], [2.441, 8.784, 14.365], [3.827, 1.33, 17.684], [8.688, 6.468, 19.767], [0.612, 1.877, 10.963], [10.379, 5.158, 14.26], [6.31, 1.372, 17.975], [8.833, 0.49, 17.166], [6.622, 1.062, 13.806], [9.216, 2.562, 11.95], [8.197, 2.42, 13.777], [6.508, 10.477, 11.975], [3.583, 7.976, 12.12], [6.286, 10.028, 19.829], [3.49, 0.083, 12.707], [3.305, 4.142, 17.3], [10.113, 6.435, 18.253], [3.608, 3.075, 19.611], [6.52, 8.602, 15.356], [8.468, 5.184, 17.445], [1.167, 1.74, 15.765], [6.234, 3.104, 19.852], [5.153, 1.443, 15.184]]}, "structure_after_r2SCAN": {"cell_angstrom": [10.5, 10.5, 29.0], "elements": "Si O O Si O O O O O O O O O O Si O O O O Si O Si O Si O O O Si O O Si O Si Si O O O O O Si O O Si Si Si Si Si O O O O O O Si Si O O O Si Si Si Si O O O O O O Si Si O O O O Hf O O Hf Hf O O Hf O O O O O Hf Hf O O Hf Hf O O Hf O O O O O Hf O O O Hf Hf Hf O O Hf O O O Hf O O O O O O O O Hf O Hf Hf Hf Hf O O O O O O O O Hf Hf Hf Hf O O O O Sc Sc O O O O In In O O O O In O In O Sc O Sc", "tags": "10011111001101001000000010101101100110010001010000011001001111001111100122122122222111111222112121112121222112121222112211221121211122121222111111111111111111111111", "positions_angstrom": [[5.823, 5.164, 10.04], [6.033, 1.217, 6.52], [3.886, 8.082, 8.836], [5.439, 2.783, 11.545], [1.568, 1.885, 12.7], [4.337, 2.538, 12.753], [7.938, 9.972, 10.552], [7.317, 4.593, 10.088], [4.447, 2.524, 8.246], [1.002, 2.716, 5.483], [6.964, 3.248, 12.105], [8.91, 2.826, 18.908], [8.086, 0.843, 8.206], [1.466, 8.04, 9.936], [3.244, 1.565, 8.776], [6.092, 9.52, 8.052], [0.813, 5.842, 12.448], [9.304, 9.105, 8.255], [6.905, 5.936, 6.248], [1.547, 9.244, 6.087], [5.449, 5.414, 8.499], [9.769, 4.477, 8.716], [0.288, 3.91, 7.616], [2.596, 6.413, 6.21], [9.796, 1.168, 14.602], [10.462, 9.365, 5.808], [10.472, 6.509, 15.212], [6.982, 0.121, 7.222], [6.032, 8.444, 12.848], [4.861, 4.044, 10.711], [2.14, 1.703, 6.098], [9.015, 5.096, 11.857], [5.133, 7.871, 11.615], [4.805, 9.402, 9.023], [7.857, 9.764, 6.154], [9.291, 3.259, 9.688], [2.65, 6.058, 15.528], [8.753, 5.523, 8.025], [1.642, 5.239, 5.612], [2.735, 9.106, 12.696], [5.622, 3.816, 6.347], [9.032, 7.354, 6.191], [8.516, 5.862, 6.462], [9.332, -0.222, 15.389], [4.952, 2.414, 6.696], [2.261, 4.623, 16.153], [9.152, 8.893, 6.619], [4.192, 6.049, 6.19], [2.104, 0.169, 5.546], [2.278, 7.878, 5.505], [9.487, 4.816, 5.6], [2.457, 1.846, 10.164], [9.827, 7.67, 11.165], [5.515, 5.344, 6.863], [2.284, 7.912, 8.587], [5.323, 9.148, 10.548], [2.138, 6.531, 7.765], [2.01, 1.713, 7.734], [8.814, 10.264, 9.288], [0.391, 8.846, 10.815], [10.236, 6.049, 11.272], [8.348, 3.742, 11.108], [3.814, 0.082, 8.614], [1.738, 9.137, 7.69], [0.084, 5.447, 9.798], [8.63, 4.09, 14.473], [5.63, 6.523, 10.923], [1.233, 9.376, 12.089], [3.103, 1.509, 13.024], [0.465, 4.179, 6.025], [3.65, 2.209, 5.748], [10.354, 10.341, 10.15], [7.595, 9.866, 23.118], [2.347, 2.854, 23.135], [7.945, 8.134, 19.095], [2.347, 9.859, 23.123], [4.79, 6.351, 23.184], [7.863, 4.499, 19.064], [6.219, 2.855, 21.644], [10.034, 2.858, 23.181], [7.594, 2.862, 23.111], [0.974, 9.86, 21.652], [10.036, 6.362, 23.175], [6.056, 2.986, 15.702], [5.357, 9.846, 15.719], [8.332, 9.333, 14.593], [9.068, 9.957, 19.315], [7.207, 4.652, 15.801], [2.454, 4.478, 19.11], [2.347, 6.362, 23.134], [4.79, 2.849, 23.179], [0.976, 2.861, 21.66], [2.712, 8.013, 19.07], [3.125, 1.35, 14.658], [10.36, 4.609, 21.366], [1.492, 7.729, 15.489], [2.383, 8.107, 21.172], [6.216, 6.376, 15.604], [6.663, 8.237, 17.454], [1.279, 0.982, 17.328], [7.631, 8.109, 21.167], [10.526, 9.751, 17.873], [10.358, 8.111, 21.36], [6.178, 4.636, 17.686], [2.386, 4.612, 21.179], [8.889, 8.11, 22.749], [3.639, 1.102, 22.757], [7.915, 1.134, 19.032], [1.283, 6.368, 19.53], [7.633, 4.617, 21.162], [5.194, 2.791, 17.851], [4.79, 9.852, 23.182], [1.258, 9.844, 19.488], [10.036, 9.86, 23.174], [8.886, 1.11, 22.746], [7.63, 1.11, 21.16], [4.112, 8.151, 17.525], [3.715, 9.916, 19.238], [10.358, 1.113, 21.362], [5.103, 1.103, 21.36], [6.4, 6.565, 19.455], [1.245, 4.836, 17.434], [5.108, 4.606, 21.369], [3.639, 8.101, 22.757], [1.306, 2.828, 19.536], [5.376, 6.59, 17.746], [8.886, 4.609, 22.749], [5.217, 9.907, 17.853], [6.22, 9.855, 21.649], [5.648, 1.416, 10.761], [1.362, 3.684, 15.122], [0.316, 9.586, 15.619], [2.383, 1.114, 21.172], [5.107, 8.103, 21.366], [9.401, 8.067, 17.64], [7.596, 6.361, 23.128], [1.469, 8.126, 17.452], [0.977, 6.36, 21.657], [6.225, 6.356, 21.654], [3.642, 4.603, 22.762], [2.543, 1.164, 18.996], [3.756, 6.125, 18.919], [2.603, 8.746, 14.23], [4.031, 1.138, 17.315], [8.894, 6.24, 19.427], [0.632, 1.802, 10.986], [10.466, 4.965, 14.027], [6.471, 1.15, 17.607], [8.96, 0.279, 16.896], [6.611, 0.935, 13.702], [9.319, 2.518, 11.901], [8.22, 2.219, 13.682], [6.498, 10.408, 11.911], [3.55, 7.913, 11.948], [6.493, 9.816, 19.499], [3.54, 0.021, 12.464], [3.492, 3.944, 16.958], [10.272, 6.214, 17.854], [3.79, 2.861, 19.284], [6.6, 8.367, 15.054], [8.616, 4.978, 17.132], [1.24, 1.564, 15.445], [6.446, 2.858, 19.524], [5.179, 1.203, 15.188]]}, "run_times": ["melt and quench of 2 cells with the learned potential PET-MAD, 64 runs (164 atoms): 2,557 to 7,213 s each on 4 vCPUs (AMD EPYC, Intel Xeon).", "r²SCAN relaxation, 128 runs (164 atoms): 101 to 719 s each on 16 vCPUs (AMD EPYC, Intel Xeon).", "HSE06 single point, 4 runs (164 atoms): 594 to 761 s each on 16 vCPUs (AMD EPYC, Intel Xeon)."]}